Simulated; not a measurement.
{"formula": "CuC6H8O4·2H2O", "space_group": "P-1", "property": "electronic permittivity and Born charges", "method": {"name": "HSE06 perturbation theory, with the ions held, on the structure from r²SCAN+rVV10, in its magnetic order", "program": "dft", "known_error": "In our tests of HSE06 on 15 magnetic insulators, beside four in which it gave no value or didn't finish, the electronic permittivity was typically 6% from the measured one, and no crystal's mean error was much over 10%, except in two compounds of Eu, whose values were 20 and 51% too high, but no tested crystal was molecular or hydrogen-bonded or was made of layers or chains."}, "notes": ["The indices and the reflectance, at normal incidence, hold well below the gap and above the vibrations, and the polarisability is by Clausius and Mossotti's relation. A single permittivity is a mean over directions, and the single index and the reflectance follow from the mean electronic permittivity. The principal indices are listed lowest first, and the birefringence is their spread.", "Tensors have x along a and y in the plane of a and b, and a Born tensor is that of the atom at its site's listed position, with a row for each direction of the field. An element's sites are numbered in the structure's order.", "The structure's stability wasn't tested in HSE06.", "The remaining notes are on the crystal's structure and ground state.", "r²SCAN binds monovalent Cu in oxides too weakly against divalent Cu and the metal, by about 0.1 eV for each Cu atom in our test against measurement. So it makes Cu₂O unstable against CuO and Cu, though the real one is stable.", "Without a U, the gap in r²SCAN+rVV10 of a compound with moments on an open d shell can be several times too narrow.", "r²SCAN+rVV10 can choose the wrong magnetic order, or give one to a crystal that really has none."], "caution": "The crystal's structure or ground state is in some doubt; see the notes after the results.", "values": {"electronic_permittivity": 2.61, "refractive_index": 1.61, "principal_refractive_indices": [1.526, 1.619, 1.694], "birefringence": 0.168, "reflectance_below_the_gap": 0.055, "electronic_polarisability_Å3_per_formula_unit": 16.4, "electronic_permittivity_tensor": [[2.47, -0.16, 0.02], [-0.16, 2.53, -0.1], [0.02, -0.1, 2.83]], "born_charges_e": [{"site": "Cu", "mean": 1.89, "tensor": [[1.87, 0.34, 0.19], [0.32, 1.59, -0.23], [0.22, -0.35, 2.19]]}, {"site": "H1", "mean": 0.0, "tensor": [[-0.01, -0.13, -0.03], [-0.15, -0.03, 0.02], [-0.04, 0.01, 0.03]]}, {"site": "H2", "mean": 0.08, "tensor": [[0.02, -0.07, -0.01], [-0.06, 0.16, 0.08], [-0.04, 0.04, 0.05]]}, {"site": "H3", "mean": 0.01, "tensor": [[-0.04, 0.06, 0.04], [0.13, 0.1, 0], [0.05, -0.04, -0.02]]}, {"site": "H4", "mean": 0.72, "tensor": [[0.42, -0.37, -0.14], [-0.39, 1.37, 0.25], [-0.16, 0.3, 0.36]]}, {"site": "H5", "mean": -0.01, "tensor": [[-0.07, 0.1, 0.06], [0.12, 0.04, -0.05], [0.06, -0.05, 0.01]]}, {"site": "H6", "mean": 0.74, "tensor": [[0.8, -0.42, 0.59], [-0.36, 0.59, -0.48], [0.35, -0.38, 0.82]]}, {"site": "C1", "mean": -0.14, "tensor": [[0.06, 0.12, -0.07], [0.01, -0.19, 0.2], [-0.03, 0.23, -0.28]]}, {"site": "C2", "mean": 0.1, "tensor": [[0.15, 0.03, 0], [0.06, 0.02, -0.03], [-0.04, 0.04, 0.14]]}, {"site": "C3", "mean": 1.66, "tensor": [[1.25, -1.01, -0.63], [-0.86, 1.4, 0.21], [-0.63, 0.18, 2.32]]}, {"site": "O1", "mean": -1.48, "tensor": [[-0.87, 0.36, 0.59], [0.37, -1.25, -0.25], [0.45, 0.03, -2.32]]}, {"site": "O2", "mean": -1.36, "tensor": [[-1.36, 0.87, -0.13], [0.72, -1.55, 0.13], [0.11, -0.11, -1.18]]}, {"site": "O3", "mean": -1.26, "tensor": [[-1.3, 0.28, -0.36], [0.24, -1.45, 0.03], [-0.19, -0.07, -1.04]]}]}, "structure": {"cell": {"a": 3.719, "b": 4.735, "c": 11.396, "alpha": 82.76, "beta": 83.28, "gamma": 85.82}, "sites": [["Cu", "1a", 0, 0, 0], ["H", "2i", 0.1258, 0.7912, 0.4415], ["H", "2i", 0.2328, 0.6719, 0.6606], ["H", "2i", 0.2209, 0.4032, 0.3063], ["H", "2i", 0.2307, 0.3931, 0.0963], ["H", "2i", 0.3274, 0.2925, 0.5225], ["H", "2i", 0.4283, 0.0955, 0.1485], ["C", "2i", -0.0468, 0.5004, 0.3326], ["C", "2i", 0.0557, 0.3843, 0.5482], ["C", "2i", 0.1505, 0.2765, 0.7662], ["O", "2i", 0.0061, 0.6923, 0.1285], ["O", "2i", 0.376, 0.0777, 0.7448], ["O", "2i", 0.3348, 0.2041, 0.0755]], "relaxed_in": "r²SCAN+rVV10", "starting_structure": "a measured one from the Crystallography Open Database"}, "ground_state": {"method": "r²SCAN+rVV10", "program": "dft", "energy_above_hull_meV_per_atom": 115, "magnetic_order": "ferromagnetic", "kind_of_order_is_decided_in_this_method": false}, "notes_on_the_results": {"notes": ["The remaining notes are on the crystal's structure and ground state.", "Its volume ends 7% smaller than in the measured structure from which it began. The calculation leaves out thermal and zero-point expansion.", "The magnetic order is undecided, since the lowest states are too close to rank with confidence.", "The gap depends on the order: in r²SCAN+rVV10 and on the same k-points, another state, with opposed spins and no net moment, has a gap that is 0.20 eV wider."]}, "run_times": {"this_property": ["HSE06 single point (25 atoms, 24 k-points, spin-polarised): 19 s on 16 vCPUs (AMD EPYC).", "HSE06 DFPT permittivity and Born charges with their ground state (25 atoms, 24 k-points, further k-points of its own for the field's response, spin-polarised): 3.7 min on 16 vCPUs (AMD EPYC).", "Together these used 64 vCPU-minutes."]}}